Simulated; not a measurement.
{"formula": "Ca3Cu2Zn2As4", "space_group": "P-3m1", "property": "point defect", "of": {"defect": "Cu vacancy"}, "method": {"name": "DD-RSH-CAM supercell at one k-point, with the atoms held where r²SCAN left them after a search in PBEsol, and corrected for its size", "program": "VASP 6.6.1, with our DFT code for the band gap and the permittivities, and pydefect 0.10.1 for the correction"}, "notes": ["A shallow level's depth isn't the hybrid's own, since the model takes its mass and permittivity from the study in r²SCAN."], "caution": "Some of these results are doubtful; see the notes after them.", "structure": {"cell": {"a": 4.155, "c": 14.911}, "sites": [["Ca", "1a", 0, 0, 0], ["Ca", "2c", 0, 0, 0.2661], ["Cu", "2d", "1/3", "2/3", 0.1347], ["Zn", "2d", "1/3", "2/3", 0.5616], ["As", "2d", "1/3", "2/3", 0.3876], ["As", "2d", "1/3", "2/3", 0.8669]], "relaxed_in": "r²SCAN", "starting_structure": "a calculated one from the Open Quantum Materials Database"}, "values": {"host_band_gap_eV": 0.77, "stable_charges": [0, -1], "transition_levels": [{"charges": "0/-1", "above_valence_band_eV": 0.0, "below_conduction_band_eV": 0.77, "kind": "shallow acceptor"}]}, "ground_state": {"method": "r²SCAN", "program": "our DFT code", "energy_above_hull_meV_per_atom": 0, "magnetic_order": "none"}, "notes_on_the_results": {"notes": ["Those differ slightly, which adds to the error of any difference between the runs, and can by itself fail a check.", "Charges from +1 to −1 were calculated, in a supercell of 77 atoms whose images lie 11.0 Å apart. There, at one mean-value k-point, away from Γ, VASP relaxed six defect structures with PBEsol, and then, with r²SCAN, the best at each charge that the defect held. A relaxation stops, often at its first step in the second functional, once it is predicted to gain under 4 meV more in the first or 8 meV in the second, and that gain is counted. One that runs out of steps may have up to 50 meV left. The size correction (after Kumagai and Oba) uses a static permittivity of 17 to 21 by axis, from our DFT code's perturbation theory with r²SCAN. That functional gives this crystal a direct gap of only 0.21 eV, so the permittivity is a rough one, from a coarse k-mesh that avoids the points of high symmetry.", "VASP then ran DD-RSH-CAM on two of the defect's structures and on the perfect cell, with the atoms held. Those are the states that were stable in r²SCAN or might become so, and the hybrid hasn't tested any other charge. The valence-band top is the perfect cell's highest level, moved by r²SCAN's step from its k-point to the true top, and the gap of 0.8 eV is DD-RSH-CAM's by our DFT code. DD-RSH-CAM's share of exact exchange falls from 100% at short range to 8% at long range, which is the inverse of the crystal's electronic permittivity, and is half way between at 0.4 Å. In our tests DD-RSH-CAM gives Cu₂O its measured gap, but makes those of CuCl, CuBr and CuI 0.5 to 0.8 eV too wide.", "As the Fermi level rises through the gap, the defect's charge goes from 0 to −1. (0/−1) is shallow: no deeper state of its hole was found, and a hydrogen-like model with a calculated band mass of 0.25 free-electron masses binds it by under 0.01 eV. No positive state was found to be stable in the gap.", "Counting from the valence-band top, the study from r²SCAN's energies, in HSE06's gap of 0.7 eV, has (0/−1) shallow, under 0.01 eV from the valence-band top by a hydrogen-like model.", "At a charge of −1, its 3 nearest As (at first 2.40 Å away) move by under 0.05 Å on average.", "The remaining notes are on the crystal's structure and ground state.", "In r²SCAN, a gap as narrow as this crystal's is often half the real one, or less."], "on_the_method": {"known_error": "This sort of defect wasn't checked systematically, but donors' levels deeper than 0.1 eV were 0.4 eV from measured ones on average, and anion vacancies' 0.2 eV."}}, "run_times": {"this_property": ["Our DFT code, r²SCAN DFPT permittivity and Born charges with their ground state (11 atoms, 225 k-points, further k-points of its own for the field's response): 1.8 min on 16 vCPUs (AMD EPYC).", "Our DFT code, RPA@r²SCAN dielectric matrix at one q-point with its ground state (11 atoms, 4 k-points, 930 empty bands, 150 eV screening cutoff): 20 s on 16 vCPUs (AMD EPYC).", "Our DFT code, DD-RSH-CAM single point (11 atoms, 98 k-points): 65 s on 16 vCPUs (AMD EPYC).", "Our DFT code, DD-RSH-CAM's screened stand-in single point with band energies, 3 runs (11 atoms, 98 k-points): from 63 s to 2.1 min (both of those: bands at 1 k-point) on 16 vCPUs, summing to 4.5 min.", "Our DFT code, r²SCAN single point (11 atoms, 72 k-points): 8 s on 4 vCPUs (AMD EPYC).", "Our DFT code, HSE06 single point with band energies, 3 runs (11 atoms, 98 k-points): from 69 s (bands at 1 k-point) to 2.2 min (bands at 4 k-points) on 16 vCPUs (AMD EPYC), summing to 4.7 min.", "Our DFT code, r²SCAN single point with band energies (11 atoms, 98 k-points, bands at 4 k-points): 7 s on 4 vCPUs (AMD EPYC).", "Our DFT code, r²SCAN DFPT permittivity and Born charges with their ground state (11 atoms, 54 k-points): 3.0 min on 16 vCPUs (AMD EPYC).", "Our DFT code, r²SCAN DFPT Γ-point phonons with their ground state (11 atoms, 54 k-points): 8.1 min on 16 vCPUs (AMD EPYC).", "pydefect, finite-size charge corrections, 8 runs: 2 to 3 s each on 4 vCPUs (AMD EPYC), summing to 18 s.", "Its runs, timed or not, include those on the perfect crystal, and the semilocal search for the defect's structures."]}}